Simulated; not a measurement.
{"formula": "Lu2Cu2O5", "space_group": "Pna2_1", "property": "electronic permittivity and Born charges", "method": {"name": "HSE06 perturbation theory, with the ions held, on the structure from r²SCAN, in its magnetic order", "program": "dft", "known_error": "In our tests of HSE06 on 15 magnetic insulators, beside four in which it gave no value or didn't finish, the electronic permittivity was typically 6% from the measured one, and no crystal's mean error was much over 10%, except in two compounds of Eu, whose values were 20 and 51% too high."}, "notes": ["The indices and the reflectance, at normal incidence, hold well below the gap and above the vibrations, and the polarisability is by Clausius and Mossotti's relation. A single permittivity is a mean over directions, and the single index and the reflectance follow from the mean electronic permittivity. The principal indices are listed lowest first, and the birefringence is their spread.", "Tensors have x along a and y in the plane of a and b, and a Born tensor is that of the atom at its site's listed position, with a row for each direction of the field. An element's sites are numbered in the structure's order.", "The structure's stability wasn't tested in HSE06.", "The remaining notes are on the crystal's structure and ground state.", "r²SCAN can choose the wrong magnetic order, or give one to a crystal that really has none."], "caution": "Some of these results are doubtful; see the notes after them.", "structure": {"cell": {"a": 10.689, "b": 3.404, "c": 12.34}, "sites": [["Lu", "4a", 0.0423, 0.2174, 0], ["Lu", "4a", 0.208, 0.2168, 0.3288], ["Cu", "4a", 0.0112, 0.3436, 0.7173], ["Cu", "4a", 0.2382, 0.1516, 0.612], ["O", "4a", 0.0712, 0.2806, 0.5665], ["O", "4a", 0.076, 0.724, 0.3572], ["O", "4a", 0.1248, 0.3255, 0.1645], ["O", "4a", 0.1782, 0.2139, 0.7633], ["O", "4a", 0.1743, 0.7193, 0.9723]], "relaxed_in": "r²SCAN", "starting_structure": "a measured one from the Crystallography Open Database"}, "values": {"electronic_permittivity": 4.06, "refractive_index": 2.01, "principal_refractive_indices": [1.951, 2.034, 2.055], "birefringence": 0.105, "reflectance_below_the_gap": 0.113, "electronic_polarisability_Å3_per_formula_unit": 13.5, "electronic_permittivity_tensor": [[4.22, 0, 0], [0, 3.8, 0], [0, 0, 4.14]], "born_charges_e": [{"site": "Lu1", "mean": 3.8, "tensor": [[3.53, 0, 0.19], [0.15, 4.02, 0.24], [0.22, -0.01, 3.84]]}, {"site": "Lu2", "mean": 3.8, "tensor": [[3.53, -0.02, 0.2], [-0.12, 4.04, -0.25], [0.23, -0.08, 3.84]]}, {"site": "Cu1", "mean": 1.8, "tensor": [[2.28, -0.4, -0.11], [-0.28, 1.15, -0.11], [-0.16, -0.14, 1.98]]}, {"site": "Cu2", "mean": 1.8, "tensor": [[2.28, -0.4, -0.12], [-0.28, 1.13, -0.11], [-0.17, -0.15, 1.97]]}, {"site": "O1", "mean": -2.15, "tensor": [[-2.38, 0.2, -0.27], [0.06, -2.04, -0.02], [-0.27, -0.09, -2.04]]}, {"site": "O2", "mean": -2.36, "tensor": [[-2.29, -0.07, 0.29], [-0.12, -2.14, 0], [0.38, -0.18, -2.65]]}, {"site": "O3", "mean": -2.17, "tensor": [[-2.29, 0, -0.19], [0, -1.99, 0.01], [-0.14, 0, -2.24]]}, {"site": "O4", "mean": -2.16, "tensor": [[-2.38, 0.21, -0.26], [0.07, -2.04, -0.01], [-0.26, -0.06, -2.05]]}, {"site": "O5", "mean": -2.36, "tensor": [[-2.29, 0.08, 0.29], [0.03, -2.13, 0.03], [0.39, 0.1, -2.67]]}]}, "ground_state": {"method": "r²SCAN", "program": "dft", "energy_above_hull_meV_per_atom": 33, "magnetic_order": "antiferromagnetic"}, "notes_on_the_results": {"notes": ["Where the gap without exact exchange is narrow or closed, as it is here, HSE06's electronic permittivity can be far off.", "The remaining notes are on the crystal's structure and ground state.", "Without a U, the gap in r²SCAN of a compound with moments on an open d shell can be several times too narrow."]}, "run_times": {"this_property": ["HSE06 single point (36 atoms, 20 k-points, spin-polarised): 4.5 min on 16 vCPUs (AMD EPYC).", "HSE06 DFPT permittivity and Born charges with their ground state (36 atoms, 20 k-points, spin-polarised): 90 min on 32 vCPUs (AMD EPYC).", "Together these used 49 vCPU-hours."]}}